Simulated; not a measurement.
{"formula": "KMoCl6", "space_group": "C2/c", "property": "effective masses", "method": {"name": "r²SCAN+U+rVV10 without spin–orbit coupling or phonons, as the bare bands' conductivity masses, averaged over each edge's carriers at 300 K", "program": "The DFT code and BoltzTraP2 26.3.1"}, "notes": ["A carrier's mass is the harmonic mean over directions.", "The distance to the next band is the least at one k-point, among the states within 0.1 eV of the edge.", "The moments are held in their order, which a real crystal may have lost at 300 K. Another order, even of nearly the same energy, can halve or double a heavy mass.", "Values are capped at 50 mₑ. A heavier mass is only rough, and the interpolation's noise can make it far too light.", "These masses can depend strongly on the U, and with the same U two codes differed by a quarter in one of our tests. Real carriers in such a crystal may hop as small polarons, which are left out.", "Coordinates of k are in the reciprocal axes of the conventional cell.", "The remaining notes are on the crystal's structure and ground state.", "r²SCAN+U+rVV10 can choose the wrong magnetic order, or give one to a crystal that really has none."], "caution": "Some of these results are doubtful; see the notes after them.", "structure": {"cell": {"a": 9.585, "b": 8.276, "c": 10.936, "beta": 96.09}, "sites": [["K", "4e", 0, 0.5023, 0.25], ["Mo", "4c", 0.25, 0.25, 0], ["Cl", "8f", 0.028, 0.1736, 0.9182], ["Cl", "8f", 0.1793, 0.478, 0.5109], ["Cl", "8f", 0.1894, 0.1992, 0.2008]], "relaxed_in": "r²SCAN+U+rVV10 (U = 2.7 eV on Mo)", "starting_structure": "a guess, made by putting other elements into another crystal's structure, and relaxing or resizing it with learned potentials"}, "values": {"electron_mass_mₑ": 2.2, "electron_masses_by_direction_mₑ": {"along a": 1.4, "along b": 1.6, "normal to the ab plane": "over 50"}, "electron_density_of_states_mass_mₑ": 2.8, "effective_density_of_conduction_states_at_300_K_per_cm3": 1.1e+20, "conduction_bottom_at": "Γ", "distance_to_the_next_conduction_band_of_its_spin_eV": 0.17, "hole_mass_mₑ": 13, "hole_masses_by_direction_mₑ": {"along b": 9.3, "at 2° from a": 10, "at 2° from the normal to the ab plane": 29}, "hole_density_of_states_mass_mₑ": 12, "effective_density_of_valence_states_at_300_K_per_cm3": 1.1e+21, "valence_top_at": "near k = (0.15, 0.4, −0.1)", "distance_to_the_next_valence_band_of_its_spin_eV": 0.36}, "ground_state": {"method": "r²SCAN+U+rVV10", "program": "dft", "energy_above_hull_meV_per_atom": 14, "magnetic_order": "antiferromagnetic", "kind_of_order_is_decided_in_this_method": false}, "notes_on_the_results": {"notes": ["Electrons, whose edge lies at Γ: 1.36 mₑ along a, 1.60 along b and 160 normal to the ab plane, with a harmonic mean of 2.19. Their density-of-states mass, with all bands and valleys, is 2.75 mₑ. At the edge's own wavevector, the next band of its spin lies 0.30 eV higher. Among the states within 0.1 eV of the edge, that vertical distance falls to about 0.17 eV.", "The valence band comes within 0.02 eV of its top at a point near k = (0.12, 0.37, −0.13) too.", "The remaining notes are on the crystal's structure and ground state.", "The magnetic order is undecided, since the lowest states are too close to rank with confidence.", "The gap depends on the order: in r²SCAN+U+rVV10 and on the same k-points, another state, with a net moment of 1.0 μB per formula unit, has a gap that is 0.18 eV narrower.", "The gap in r²SCAN+U+rVV10 may be too narrow, but a U on Mo or W can also open a gap in a crystal that is really a metal."], "on_the_method": {"known_error": "We have no test on magnets or on bands as narrow as its holes', whose masses depend strongly on the functional and the U, and whose real carriers often hop as small polarons."}}, "run_times": {"this_property": ["r²SCAN+U+rVV10 single point with band energies, 6 runs (16 atoms, 96 k-points, spin-polarised): from 30 s (bands at 1 k-point) to 93 s (bands at 320 k-points) on 16 vCPUs (Intel Xeon), summing to 6.1 min.", "BoltzTraP2, band interpolation and Boltzmann transport (16 atoms, 12 bands, 542 irreducible k-points): 8 s on 4 vCPUs (Intel Xeon).", "Together these used 98 vCPU-minutes."]}}